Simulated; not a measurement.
{"film": "amorphous InGaZnO₄", "defect": "one H in an oxygen vacancy", "method": "Plane-wave PAW DFT in VASP 6.6.1, with the potentials In_d, Ga_d_GW, Zn, O and H, at 450 eV, in a periodic amorphous cell of about 72 metal atoms, made self-consistent at the one k-point (¼, ¼, ¼). Each run begins with a rough one in PBEsol, which in a charged cell gives a BRMIX warning, as it starts from neutral atoms. Every run is a single point at a structure that r²SCAN relaxed in our DFT code, in a cell that a learned potential had quenched. A defect's structure is a minimum from a search about one site. It needn't be the lowest there, nor its charge the stable one. The cell has one defect for about 100 O, and a uniform background cancels any charge. Its O are matched to the perfect film's by the least movement, which also names any vacant site, and a distance from the defect is from the nearest of that site and its H. r²SCAN and LAK are meta-GGAs, and HSE06 is a screened hybrid. A shift is a core electron's binding energy, as XPS sees it, less its element's mean in the perfect cell. An initial-state shift has no hole, and is that of the depth of r²SCAN's 1s level, for the metals too. A shift with the hole comes from the cost in total energy of taking an electron from one atom's O 1s, In 3d, Ga 2p or Zn 2p shell and out of the cell, while the valence electrons relax, without spin, and the atoms and the other core electrons are held. That cost less the 1s level's depth is set against its mean over eight O, or two atoms of that metal, drawn at random from the perfect cell, and the difference is added to the initial-state shift. A defect's cell is aligned with the perfect one on the levels of the half of the atoms that lie furthest from the defect. The atoms described are any hydroxyl's O, the nearest metal to any H on metal and, where electrons are trapped, the nearby metal or pair of metals whose spheres gain most s electrons in r²SCAN. Beside an H, those must also match the metals that hold the electrons in our DFT code. If that leaves no O or no metal, the most changed one is added, which is that within 4 Å whose 1s level the defect moves most, up or down. In, Ga and Zn count as bonded to O within 2.65, 2.35 and 2.5 Å, and to H within 2.45, 2.2 and 2.25, and H to O within 1.3.", "film's_making": "The film is modelled by 8 cubic, periodic and stoichiometric cells of 168 atoms, with no surface and no hydrogen of their own. A learned potential cooled each from a melt, at 10 K/ps from 1,900 to 700 K, at no pressure. r²SCAN relaxed the cells to zero pressure, though a cube keeps a shear stress of about 1 GPa, and aged them: it put a vacancy (neutral, and +2) or a proton at each O, or a hydride beside each metal atom, relaxed, undid that and relaxed again, and kept any form that was over 0.04 eV lower with no O–O or metal–metal bond. A wider search can still find lower ones. A sputtered or ALD film isn't made so, and its structure may differ.", "known_errors": "An initial-state shift can have the wrong sign beside a defect: in our first 450 or so defects, r²SCAN's hole added 0.4 to 1.0 eV at a hydroxyl, and took 0.3 to 1.0 eV from a metal with trapped electrons, 0.2 ± 0.1 from a hydride's metal and 0.1 ± 0.2 from an O beside a vacancy. Beside a charged defect that was alone, with no free carriers, the shifts would be roughly 0.2 eV higher for each positive charge and lower for each negative one, which can be 100% of them, and that isn't added. The few drawn atoms leave the zero of the shifts with a hole unsure by about 0.04 eV, or 8% of a shift of 0.5 eV. In five defects' cells, a cutoff of 600 eV or four k-points moved r²SCAN's shifts by at most 0.01 eV, or 2% of their mean size. Between gases, such shifts were within about 5% of those of PySCF with all electrons, though each metal had only two or three gases. No larger cell was tried, and no second code has repeated a film.", "lab_check": "Against hydroxyls' measured O 1s shifts in eight crystalline hydroxides and oxyhydroxides, r²SCAN's were 14% (0.16 eV) off on average, mostly too small, which passes our bar of 25%. LAK's and HSE06's were 12% off. In amorphous InGaZnO₄, ZnGa₂O₄ and ZnAl₂O₄, seven separations of O 1s from a metal's line, less the same in that metal's own oxide, were 92% (0.23 eV) off in r²SCAN, which misses that bar, though the sources themselves scatter by 0.1 to 0.3 eV. The shifts of metal–metal bonds in GaSe and InSe had the right sign and were 33% too small, but are too few for a test. No shift at a vacancy or a hydride was checked.", "series": "XPS shifts: single H atoms in oxygen vacancies in amorphous InGaZnO₄", "cell": {"name": "cell 5, site 102", "atoms_with_no_defect": "In24 Ga24 Zn24 O96", "side_Å": 12.84, "film's_density_g/cm³": 5.84}, "charge": "−1", "hydrogen_is": "H on metal", "metals_about_the_vacant_site_in_the_perfect_film": "In2GaZn", "atoms_within_4_Å_of_the_defect_or_described_below,_by_their_numbers_in_this_cell,_xyz_in_Å": "the vacant site: 0.12 0.25 -0.01; H 167: 0.00 0.00 0.00; Zn 52: 1.27 0.09 -1.08; Ga 44: -0.34 -0.34 2.01; In 15: -2.19 0.33 -0.46; O 100: -1.91 -1.04 1.14; O 119: 0.54 1.64 -2.06; O 93: -1.01 1.38 2.13; O 136: 1.56 -0.09 2.34; O 91: 2.96 -0.02 0.02; O 95: 0.41 -2.34 1.71; O 98: 1.09 -1.19 -2.50; O 128: -1.80 2.37 -0.97; Zn 68: -0.68 -2.05 -2.18; Ga 29: 2.74 1.10 1.48; O 81: -2.04 -0.69 -2.39; In 2: 0.33 3.37 -0.93; In 10: 2.46 -1.86 1.30; O 161: 2.32 2.72 0.75; O 101: -0.45 -3.49 -0.96; Ga 38: -0.60 -3.59 0.82; O 141: 2.96 -2.61 -0.50; O 118: -0.70 -1.18 3.75", "about_this_form": ["A wider search in r²SCAN has since found a lower form at this site and charge.", "Its H is bonded as at charge +1, and metals nearby trap the two further electrons. Except in Ga-rich films with no In, such forms nearly always lie over their site's form at +1 in HSE06, even with the Fermi level at the conduction edge."], "atoms": [{"line": "O 1s of atom 128", "is": "the most changed O within 4 Å", "neighbours_(and_how_many_O_each_metal_has)": "Zn at 1.98 Å (5 O), Zn at 2.09 Å (4 O), In at 2.14 Å (4 O), In at 2.36 Å (3 O)", "from_the_defect_Å": 3.03, "in_the_perfect_film": "Zn at 1.87 Å (5 O), In at 2.03 Å (5 O), In at 2.05 Å (5 O)", "moved_from_there_Å": 0.96, "initial-state_shift_in_r²SCAN_eV": 0.22, "of_which_the_change_from_the_perfect_film_eV": 0.87, "shift_with_the_hole_eV": {"r²SCAN": -0.24, "LAK": -0.27, "HSE06": -0.23}}, {"line": "Zn 2p of atom 52", "is": "the nearest metal to an H on metal", "neighbours": "O at 1.91, 1.97 and 2.03 Å; H at 1.67 Å; nearest metal Ga at 3.08 Å", "from_the_defect_Å": 1.58, "in_the_perfect_film": "O at 1.92, 1.97, 1.98 and 2.12 Å; nearest metal Ga at 2.98 Å", "moved_from_there_Å": 0.49, "initial-state_shift_in_r²SCAN_eV": 0.43, "of_which_the_change_from_the_perfect_film_eV": 0.33, "shift_with_the_hole_eV": {"r²SCAN": -0.11, "LAK": -0.16, "HSE06": -0.12}}, {"line": "In 3d of atom 2", "is": "a metal with a share of the trapped electrons", "neighbours": "O at 2.08, 2.10 and 2.36 Å; nearest metal Zn at 2.93 Å", "from_the_defect_Å": 3.27, "in_the_perfect_film": "O at 2.05, 2.06, 2.11, 2.16 and 2.25 Å; nearest metal Ga at 3.07 Å", "moved_from_there_Å": 1.68, "s_electrons_gained_in_r²SCAN": 0.19, "initial-state_shift_in_r²SCAN_eV": 0.41, "of_which_the_change_from_the_perfect_film_eV": 0.81, "shift_with_the_hole_eV": {"r²SCAN": -0.23, "LAK": -0.24, "HSE06": -0.25}}], "other_atoms_within_4_Å": {"columns": "the atom (and its neighbours), its distance from the defect in Å, its initial-state shift in r²SCAN, and the change in that from the perfect film, in eV", "rows": ["Ga 44 (5 O and 1 H, was 6 O) 2.07 -0.30 0.17", "In 15 (4 O and 1 H, was 5 O) 2.26 0.46 0.87", "O 100 (InGaZn) 2.46 -0.46 0.15", "O 119 (InGaZn) 2.51 -0.17 0.08", "O 93 (Ga2, was InGa2) 2.68 -1.01 -0.46", "O 136 (InGa2Zn) 2.78 0.07 0.17", "O 91 (InGaZn2) 2.85 0.15 0.14", "O 95 (InGa3) 2.93 0.45 0.11", "O 98 (GaZn2) 2.98 -0.46 -0.17", "Zn 68 (4 O) 3.07 -0.10 -0.02", "Ga 29 (4 O) 3.13 0.12 0.19", "O 81 (InZn3) 3.22 0.20 0.10", "In 10 (6 O) 3.35 0.15 0.17", "O 161 (Ga2Zn) 3.40 0.66 0.07", "O 101 (InGaZn) 3.65 -0.28 -0.01", "Ga 38 (4 O) 3.73 0.14 0.04", "O 141 (InGaZn) 3.98 -0.57 0.01", "O 118 (Ga2Zn2) 4.00 -0.13 0.15"]}, "initial-state_shifts_in_r²SCAN_of_the_cell's_95_O": {"mean_change_from_the_perfect_film_of_the_13_within_4_Å_eV": 0.09, "greatest_eV": {"here": 0.66, "at_the_same_sites_in_the_perfect_film": 0.68}, "number_over_+0.8_eV": {"here": 0, "at_the_same_sites_in_the_perfect_film": 0}}, "rough_addition_to_the_shifts_beside_the_defect_if_it_were_alone,_with_no_background_or_free_carriers,_as_a_point_charge_in_the_film's_calculated_static_permittivity_eV": -0.2, "mean_seconds_for_one_hole_on_16_vCPUs,_with_the_last_two_starting_from_r²SCAN's_orbitals": {"the start in PBEsol": 269, "r²SCAN": 463, "LAK": 611, "HSE06": 3087}, "run_times": ["r²SCAN ground state, with core levels and field gradients, in VASP, 2 runs (168 atoms): 502 to 541 s each on 16 vCPUs (AMD EPYC, Intel Xeon).", "single points with a core hole in r²SCAN, then LAK, then HSE06, in VASP, 3 runs (168 atoms): 3,431 to 5,299 s each on 16 vCPUs (AMD EPYC, Intel Xeon).", "LAK ground state, with core levels and field gradients, in VASP (168 atoms): 1,352 s on 16 vCPUs (AMD EPYC).", "HSE06 ground state, with core levels and field gradients, in VASP (168 atoms): 4,245 s on 16 vCPUs (Intel Xeon)."]}